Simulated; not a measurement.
{"formula": "Bi2AlCrO6", "space_group": "R3", "property": "band gap", "method": {"name": "HSE06, without phonons or spin–orbit coupling, but for the values that name the coupling", "program": "dft", "known_error": "In our tests on 44 magnetic insulators of 3d metals, HSE06 missed the measured gap, mostly an edge of absorption, by 0.7 eV on average, and was usually too wide."}, "notes": ["Whether the gap is direct is judged in the zone of the magnetic cell, which is twice as large as the crystal's primitive cell and folds its bands.", "Excitations within a partly filled d shell can absorb light far below this gap.", "That is with the moments along c, and is only an estimate, since a magnet's band edges may be other states in the two methods.", "The remaining notes are on the crystal's structure and ground state.", "r²SCAN+U can choose the wrong magnetic order, or give one to a crystal that really has none."], "structure": {"cell": {"a": 5.449, "c": 13.479}, "sites": [["Bi", "3a", 0, 0, 0], ["Bi", "3a", 0, 0, 0.4988], ["Al", "3a", 0, 0, 0.2235], ["Cr", "3a", 0, 0, 0.7219], ["O", "9b", 0.1171, 0.3399, 0.2932], ["O", "9b", 0.1217, 0.7676, 0.796]], "relaxed_in": "r²SCAN+U (U = 1 eV on Cr)", "starting_structure": "a calculated one from the Alexandria database"}, "values": {"band_gap_eV": 3.68, "gap_type": "indirect", "least_direct_gap_eV": 3.72, "band_gap_with_spin_orbit_eV": 3.29, "sizes_of_the_largest_moments_within_atomic_spheres_μB": {"Cr": 2.43}}, "ground_state": {"method": "r²SCAN+U", "program": "dft", "energy_above_hull_meV_per_atom": 39, "band_gap_eV": 2.75, "band_gap_with_spin_orbit_eV": 2.36, "magnetic_order": "antiferromagnetic"}, "notes_on_the_results": {"notes": ["The gap with spin–orbit coupling is HSE06's, less the 0.39 eV that the coupling takes from the gap in r²SCAN+U on this structure."]}, "run_times": {"this_property": ["HSE06 single point (20 atoms, 32 k-points, spin-polarised): 36 s on 16 vCPUs (AMD EPYC)."]}}